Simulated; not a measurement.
{"formula": "BaSrTeS", "space_group": "R3m", "property": "effective masses", "method": {"name": "r²SCAN+rVV10 without spin–orbit coupling or phonons, as the bare bands' conductivity masses, averaged over each edge's carriers at 300 K", "program": "The DFT code and BoltzTraP2 26.3.1", "known_error": "In our tests against HSE06 with spin–orbit coupling, r²SCAN's mean masses were 8% off for the electrons of 12 semiconductors and 13% off for the holes of nine, which were mostly too light."}, "notes": ["A carrier's mass is the harmonic mean over directions.", "The distance to the next band is the least at one k-point, among the states within 0.1 eV of the edge.", "Spin–orbit coupling on its heavy atoms can change the masses markedly.", "Spin–orbit coupling splits a degenerate valence top, and can make the holes' density-of-states mass lighter.", "Coordinates of k are in the reciprocal axes of the conventional cell.", "The remaining notes are on the crystal's structure and ground state.", "The gap in r²SCAN+rVV10 is typically 20 to 30% too narrow, by our tests.", "With spin–orbit coupling a gap in r²SCAN+rVV10 is usually too narrow, so it needn't be nearer the real one than the gap without."], "values": {"electron_mass_mₑ": 0.41, "electron_masses_by_direction_mₑ": {"in the ab plane": 0.4, "along c": 0.43}, "electron_density_of_states_mass_mₑ": 1.0, "effective_density_of_conduction_states_at_300_K_per_cm3": 2.6e+19, "conduction_bottom_at": "zone-boundary point k = (0, 0.5, 1)", "distance_to_the_next_conduction_band_eV": 2.53, "hole_mass_mₑ": 0.8, "hole_masses_by_direction_mₑ": {"in the ab plane": 0.67, "along c": 1.3}, "hole_density_of_states_mass_mₑ": 1.3, "effective_density_of_valence_states_at_300_K_per_cm3": 3.9e+19, "valence_top_at": "Γ", "distance_to_the_next_valence_band_eV": 0.0}, "structure": {"cell": {"a": 4.596, "c": 22.72}, "sites": [["Ba", "3a", 0, 0, 0], ["Sr", "3a", 0, 0, 0.4846], ["Te", "3a", 0, 0, 0.2372], ["S", "3a", 0, 0, 0.7459]], "relaxed_in": "r²SCAN+rVV10", "starting_structure": "a calculated one from the Alexandria database"}, "ground_state": {"method": "r²SCAN+rVV10", "program": "dft", "energy_above_hull_meV_per_atom": 75, "magnetic_order": "none"}, "notes_on_the_results": {"notes": ["Two bands meet at the valence top, to within 5 meV."]}, "run_times": {"this_property": ["r²SCAN+rVV10 single point with band energies, 4 runs (4 atoms, 64 k-points): from 10 s (bands at 48 k-points) to 27 s (bands at 252 k-points) on 4 vCPUs (AMD EPYC), summing to 76 s.", "r²SCAN+rVV10 single point with band energies, 2 runs (4 atoms, 64 k-points, bands at 320 k-points): 6 to 9 s each on 16 vCPUs (AMD EPYC).", "BoltzTraP2, band interpolation and Boltzmann transport (4 atoms, 4 bands, 721 irreducible k-points): 37 s on 4 vCPUs (AMD EPYC).", "Together these used 12 vCPU-minutes."]}}